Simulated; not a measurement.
{"material": "amorphous SiO₂/largely crystalline HfO₂ with an oxide layer of 50% B and 50% Ba, at 10.9×10¹⁴ cations/cm²", "family": "thinner and thicker dipole layers between amorphous silica and largely crystalline hafnia", "design": {"dopant": "B", "codopant": "Ba", "share": 50, "cations": 12}, "added_cations_1e14_per_cm2": {"B": 5.44, "Ba": 5.44}, "method": "Learned potentials made this structure. NEP89 quenched the two films, and PET-MAD relaxed them, and then, with every mass set to 25 u, melted the middle of the stack at 5000 K, held it at 3200 K for 4.5 ps, cooled it to 1400 K in 9 ps and then to 100 K, and relaxed it. r²SCAN at 500 eV (PAW, Γ point, dipole correction) then relaxed it for up to 12 steps, towards 0.12 eV/Å. Atoms tagged 0 stayed where the potentials put them, and those tagged 2 moved as one body. The undoped stacks' and crystalline oxides' values were calculated beforehand in the DFT code, with the same PAW files. A threshold shift is the vacuum step of a blank, which is the same stack with a layer of HfO₂, less this stack's. The blank's layer has as many cations as this one. What HSE06 adds to the blank is taken from a blank with eight. No cell was tested for whether bonds still join the silica to the hafnia.", "check_against_measurements": "At this dose the method failed its check. With La, Al and Y, mean shifts from the blank were 0.37 V off, where predicting no shift gives 0.29, though the three came out in the measured order. From the stack with no layer, which wasn't the check's zero, they were 0.20 V off. The measured values were interpolated or scaled from other doses, and the other elements and quantities are unchecked at this one. No measured shift was compared for B. No measured shift was compared for Ba.", "limits": "There is no silicon channel, gate metal or fixed charge, and the layer was put at the interface by hand. The potentials have no explicit long-range electrostatics. PET-MAD's energies favour large dipoles more than r²SCAN's do, so it probably exaggerates differences between layers. The slab's free faces can set its gap. The melt's height is fixed by an assumed volume for each oxide, which the added thickness mostly repeats.", "note": "This is one small glass. Its step scatters from glass to glass by 0.6 to 1.2 V, depending on the layer, so only the mean of many is a prediction. A state's shares are as the DFT code divides it among the atoms, and another division would give other shares.", "zero_of_the_shifts": "The blank only adds HfO₂ to HfO₂, which should shift nothing, yet its vacuum step lies 0.41 ± 0.05 V from that of the stack with no layer, for an unknown cause. So the zero of these shifts is unsure by about that much, and those from the blank were mostly more negative than the measured ones.", "threshold_shift_of_all_cells_V": {"mean": -1.171, "standard_error": 0.091, "cells": 126, "mean_from_the_stack_with_no_layer": -0.758}, "r2SCAN": {"vacuum_step_hafnia_less_silica_eV": -0.403, "slab_gap_eV": 4.002, "highest_filled_state_shares": {"Si": 0.0, "O": 0.95, "Hf": 0.01, "Ba": 0.01, "B": 0.03}, "lowest_empty_state_shares": {"Si": 0.15, "O": 0.68, "Hf": 0.01, "Ba": 0.11, "B": 0.04}, "threshold_shift_V": -0.302, "largest_force_left_eV_per_angstrom": 0.097, "dopants": {"B": {"effective_coordination_number": 2.87, "oxygen_bond_angstrom": 1.375, "share_of_its_oxygens_on_Si": 0.19, "share_of_its_oxygens_on_Hf": 0.44}, "Ba": {"effective_coordination_number": 5.3, "oxygen_bond_angstrom": 2.693, "share_of_its_oxygens_on_Si": 0.28, "share_of_its_oxygens_on_Hf": 0.48}}, "Si_O_Si_bridges": 45, "oxygens_on_one_Si": 6, "O_O_bonds": 0}, "structure_from_the_learned_potentials": {"cell_angstrom": [10.5, 10.5, 30.0], "elements": "Si Si O O Si O Si O O O O O Si O O O Si O O O O Si O O Si O O O O O Si O O O O O O Si O O Si O O O Si O O O O O O Si O Si O O O Si O Si Si O Si Si Si Si Si O Si O Si O O O O Hf O Hf O O Hf O O Hf Hf Hf O Hf Hf O Hf O O O O O O O O Hf Hf O O O Hf Hf O Hf O O O O O Hf O O Hf Hf O O O Hf O O O O O Hf O O O Hf Hf O O O O Hf Hf Hf O O O O O O Ba B B Ba B O B B O O O Ba O O O Ba B O O Ba O Ba O O O", "tags": "111011001010100101001111001110011000111011100111001000000111101000000110222122221111121121111222212122212212221121122211112111211122212211212121111111111111111111111111111", "positions_angstrom": [[0.076, 8.034, 10.942], [0.635, 3.382, 11.453], [6.575, 7.198, 10.061], [8.092, 8.083, 7.522], [0.101, 2.479, 8.781], [10.014, 7.268, 12.265], [3.524, 4.917, 7.547], [3.116, 3.634, 6.603], [3.495, 0.409, 10.69], [4.098, 6.416, 5.055], [4.692, 3.214, 11.18], [0.769, 2.7, 5.626], [2.961, 7.196, 11.419], [2.774, 8.664, 6.025], [2.64, 6.227, 7.188], [7.24, 2.126, 9.733], [5.498, 5.743, 5.688], [0.087, 3.6, 9.952], [1.29, 6.825, 5.1], [4.812, 10.078, 5.619], [4.061, 7.919, 10.525], [3.479, 4.209, 10.697], [8.321, 5.574, 11.252], [8.292, 1.883, 14.299], [6.309, 0.128, 5.814], [5.06, 5.32, 7.194], [5.66, 9.73, 9.718], [2.236, 3.48, 11.43], [3.376, 4.522, 9.128], [6.863, 2.955, 7.257], [2.055, 2.389, 6.582], [5.024, 1.68, 8.872], [2.842, 7.883, 12.91], [10.346, 6.828, 7.441], [1.585, 2.335, 8.141], [8.13, 5.674, 8.535], [0.133, 9.645, 11.228], [7.68, 1.522, 12.804], [3.497, 5.636, 11.532], [6.619, 6.899, 5.631], [10.053, 0.655, 11.076], [10.078, 1.098, 9.507], [9.544, 7.722, 9.737], [3.594, 10.123, 8.054], [2.75, 7.057, 5.794], [6.335, 4.55, 10.025], [5.939, 8.684, 12.191], [6.994, 2.811, 12.127], [6.418, 1.572, 5.054], [9.166, 7.465, 5.2], [8.58, 0.645, 11.8], [3.431, 10.082, 6.448], [10.021, 4.987, 5.689], [7.791, 7.989, 5.914], [2.642, 0.963, 6.084], [6.151, 4.342, 5.08], [6.517, 0.387, 7.399], [5.626, 8.401, 10.655], [1.533, 7.381, 10.666], [4.357, 0.225, 9.375], [6.268, 3.087, 10.681], [9.66, 3.036, 7.609], [7.343, 5.785, 9.979], [9.029, 7.041, 8.361], [10.364, 6.546, 5.83], [6.956, 3.012, 5.624], [6.589, 1.735, 8.284], [8.534, 3.008, 5.227], [9.867, 3.431, 6.035], [6.605, 0.547, 13.643], [9.372, 5.743, 12.482], [7.341, 9.453, 5.361], [5.99, 7.386, 24.94], [8.382, 9.135, 22.932], [3.182, 0.385, 24.887], [5.564, 3.852, 19.456], [5.661, 2.136, 23.129], [9.799, 0.382, 23.418], [5.99, 0.386, 24.94], [3.133, 9.137, 22.93], [0.219, 7.581, 19.627], [4.423, 8.691, 16.438], [1.437, 1.841, 19.775], [3.081, 2.216, 20.83], [0.399, 3.73, 19.665], [7.134, 9.135, 24.517], [1.383, 10.371, 17.636], [8.099, 2.124, 20.715], [4.548, 7.386, 23.413], [4.516, 5.647, 19.427], [3.013, 9.001, 20.826], [7.023, 0.481, 20.983], [5.93, 7.106, 17.395], [5.661, 5.635, 23.128], [3.132, 2.137, 22.931], [0.74, 0.382, 24.943], [3.132, 5.639, 22.931], [9.392, 9.14, 19.162], [8.43, 3.887, 24.892], [8.287, 5.649, 20.797], [1.886, 5.633, 24.518], [5.99, 3.887, 24.941], [0.411, 9.134, 23.13], [4.331, 7.432, 21.287], [7.135, 5.635, 24.518], [1.885, 2.134, 24.518], [5.479, 3.957, 17.363], [7.135, 2.135, 24.518], [0.74, 3.884, 24.946], [3.181, 3.886, 24.886], [7.045, 4.026, 20.92], [1.829, 7.104, 20.721], [8.382, 2.137, 22.933], [5.595, 7.398, 19.596], [6.65, 9.04, 19.263], [3.182, 7.386, 24.889], [9.798, 7.383, 23.418], [4.549, 3.887, 23.414], [3.85, 0.333, 21.188], [1.164, 7.462, 17.784], [9.547, 3.841, 21.242], [3.029, 5.503, 20.785], [0.41, 5.634, 23.131], [4.643, 2.703, 15.533], [2.172, 4.719, 18.933], [9.534, 7.427, 21.293], [0.41, 2.134, 23.133], [2.438, 8.813, 17.163], [1.768, 3.926, 21.189], [1.215, 9.457, 20.207], [0.742, 7.384, 24.943], [1.887, 9.132, 24.517], [9.798, 3.883, 23.419], [7.037, 7.29, 21.03], [8.431, 7.386, 24.892], [8.431, 0.384, 24.89], [4.358, 3.858, 21.299], [8.012, 9.26, 20.765], [4.55, 0.387, 23.415], [0.142, 0.369, 19.237], [5.66, 9.136, 23.127], [9.52, 2.179, 19.081], [8.382, 5.638, 22.933], [9.888, 5.648, 19.388], [7.074, 5.801, 18.911], [7.966, 5.942, 16.662], [7.39, 8.042, 14.114], [7.303, 0.961, 14.84], [5.18, 7.571, 16.258], [5.456, 0.395, 18.143], [2.31, 7.514, 14.222], [9.569, 0.444, 21.146], [4.437, 3.46, 16.619], [2.07, 4.158, 17.676], [7.192, 0.575, 16.064], [8.744, 5.807, 13.923], [0.758, 3.801, 17.422], [8.063, 3.158, 16.884], [10.477, 4.524, 12.381], [0.336, 1.832, 11.913], [2.05, 8.525, 15.112], [3.925, 10.415, 13.014], [7.058, 6.226, 17.563], [5.343, 6.931, 15.088], [3.101, 3.99, 16.788], [4.215, 4.832, 14.132], [2.108, 6.216, 14.46], [0.023, 5.918, 15.991], [4.204, 2.39, 19.225], [3.756, 8.686, 18.968], [6.954, 2.399, 19.008]]}, "structure_after_r2SCAN": {"cell_angstrom": [10.5, 10.5, 30.0], "elements": "Si Si O O Si O Si O O O O O Si O O O Si O O O O Si O O Si O O O O O Si O O O O O O Si O O Si O O O Si O O O O O O Si O Si O O O Si O Si Si O Si Si Si Si Si O Si O Si O O O O Hf O Hf O O Hf O O Hf Hf Hf O Hf Hf O Hf O O O O O O O O Hf Hf O O O Hf Hf O Hf O O O O O Hf O O Hf Hf O O O Hf O O O O O Hf O O O Hf Hf O O O O Hf Hf Hf O O O O O O Ba B B Ba B O B B O O O Ba O O O Ba B O O Ba O Ba O O O", "tags": "111011001010100101001111001110011000111011100111001000000111101000000110222122221111121121111222212122212212221121122211112111211122212211212121111111111111111111111111111", "positions_angstrom": [[0.143, 7.972, 10.882], [0.658, 3.287, 11.431], [6.672, 7.161, 10.147], [8.092, 8.083, 7.522], [0.098, 2.449, 8.769], [10.114, 7.178, 12.202], [3.524, 4.917, 7.547], [3.116, 3.634, 6.603], [3.58, 0.287, 10.754], [4.098, 6.416, 5.055], [4.705, 3.166, 11.158], [0.769, 2.7, 5.626], [2.987, 7.114, 11.3], [2.774, 8.664, 6.025], [2.64, 6.227, 7.188], [7.284, 2.127, 9.7], [5.498, 5.743, 5.688], [0.066, 3.546, 9.953], [1.29, 6.825, 5.1], [4.812, 10.078, 5.619], [4.125, 7.747, 10.389], [3.481, 4.13, 10.665], [8.464, 5.439, 11.156], [8.415, 1.73, 14.176], [6.309, 0.128, 5.814], [5.06, 5.32, 7.194], [5.687, 9.637, 9.654], [2.255, 3.338, 11.348], [3.382, 4.488, 9.104], [6.863, 2.955, 7.257], [2.055, 2.389, 6.582], [5.048, 1.638, 8.917], [2.826, 7.821, 12.76], [10.346, 6.828, 7.441], [1.585, 2.335, 8.141], [8.13, 5.674, 8.535], [0.216, 9.578, 11.172], [7.725, 1.352, 12.719], [3.457, 5.542, 11.506], [6.619, 6.899, 5.631], [10.09, 0.564, 11.005], [10.112, 1.035, 9.443], [9.551, 7.724, 9.72], [3.594, 10.123, 8.054], [2.75, 7.057, 5.794], [6.36, 4.521, 10.087], [5.864, 8.65, 12.181], [6.96, 2.634, 12.119], [6.418, 1.572, 5.054], [9.166, 7.465, 5.2], [8.593, 0.51, 11.663], [3.431, 10.082, 6.448], [10.021, 4.987, 5.689], [7.791, 7.989, 5.914], [2.642, 0.963, 6.084], [6.151, 4.342, 5.08], [6.517, 0.387, 7.399], [5.633, 8.343, 10.644], [1.571, 7.303, 10.517], [4.386, 0.155, 9.405], [6.278, 3.026, 10.678], [9.66, 3.036, 7.609], [7.389, 5.735, 9.992], [9.029, 7.041, 8.361], [10.364, 6.546, 5.83], [6.956, 3.012, 5.624], [6.589, 1.735, 8.284], [8.534, 3.008, 5.227], [9.867, 3.431, 6.035], [6.752, 0.329, 13.607], [9.466, 5.66, 12.401], [7.341, 9.453, 5.361], [5.861, 7.096, 24.592], [8.253, 8.845, 22.585], [3.054, 0.095, 24.54], [5.422, 3.584, 19.062], [5.532, 1.846, 22.781], [9.67, 0.092, 23.07], [5.86, 0.096, 24.592], [3.004, 8.846, 22.583], [0.104, 7.307, 19.306], [4.366, 8.585, 16.086], [1.311, 1.547, 19.481], [2.976, 1.923, 20.484], [0.282, 3.432, 19.358], [7.005, 8.845, 24.17], [1.246, 10.163, 17.322], [7.962, 1.85, 20.385], [4.419, 7.096, 23.066], [4.38, 5.374, 19.054], [2.887, 8.721, 20.502], [6.895, 0.196, 20.575], [5.745, 6.881, 17.068], [5.532, 5.345, 22.78], [3.003, 1.847, 22.583], [0.612, 0.092, 24.596], [3.003, 5.349, 22.583], [9.283, 8.855, 18.816], [8.302, 3.596, 24.544], [8.154, 5.362, 20.453], [1.757, 5.343, 24.17], [5.861, 3.597, 24.594], [0.282, 8.844, 22.782], [4.205, 7.147, 20.94], [7.006, 5.345, 24.171], [1.756, 1.843, 24.17], [5.27, 3.568, 16.916], [7.006, 1.844, 24.171], [0.611, 3.594, 24.598], [3.052, 3.595, 24.538], [6.903, 3.766, 20.555], [1.72, 6.817, 20.37], [8.253, 1.846, 22.586], [5.453, 7.124, 19.261], [6.567, 8.715, 18.907], [3.053, 7.096, 24.542], [9.669, 7.093, 23.071], [4.42, 3.596, 23.066], [3.736, 0.046, 20.844], [1.095, 7.26, 17.49], [9.418, 3.561, 20.905], [2.909, 5.213, 20.438], [0.281, 5.343, 22.784], [4.382, 2.072, 15.262], [2.065, 4.385, 18.556], [9.402, 7.149, 20.942], [0.28, 1.844, 22.785], [2.348, 8.641, 16.913], [1.652, 3.653, 20.851], [1.092, 9.177, 19.887], [0.613, 7.093, 24.595], [1.758, 8.842, 24.169], [9.669, 3.593, 23.071], [6.902, 6.977, 20.684], [8.302, 7.096, 24.545], [8.302, 0.094, 24.543], [4.244, 3.575, 20.928], [7.901, 8.962, 20.419], [4.42, 0.097, 23.067], [0.005, 0.091, 18.926], [5.531, 8.846, 22.78], [9.397, 1.894, 18.784], [8.253, 5.347, 22.585], [9.767, 5.363, 19.031], [6.927, 5.502, 18.506], [7.86, 5.917, 16.313], [7.409, 7.878, 14.067], [7.496, 0.766, 14.76], [5.061, 7.421, 15.927], [5.447, 0.145, 17.837], [2.277, 7.419, 14.031], [9.431, 0.145, 20.815], [4.222, 2.934, 16.28], [1.905, 3.767, 17.335], [7.424, 0.393, 15.989], [8.76, 5.704, 13.8], [0.569, 3.465, 17.114], [8.125, 3.017, 16.685], [10.581, 4.448, 12.384], [0.313, 1.75, 11.876], [1.955, 8.44, 14.885], [3.966, 10.329, 13.235], [6.922, 6.059, 17.214], [5.238, 6.784, 14.76], [2.888, 3.509, 16.41], [4.134, 4.62, 14.068], [2.11, 6.119, 14.303], [-0.001, 5.713, 15.788], [4.085, 2.098, 18.864], [3.665, 8.432, 18.642], [6.854, 2.177, 18.648]]}, "run_times": ["melt and quench of 2 cells with the learned potential PET-MAD, 64 runs (171 atoms): 2,115 to 7,243 s each on 4 vCPUs (AMD EPYC, Intel Xeon).", "r²SCAN relaxation, 126 runs (171 atoms): 145 to 894 s each on 16 vCPUs (AMD EPYC, Intel Xeon).", "HSE06 single point, 4 runs (171 atoms): 556 to 896 s each on 16 vCPUs (AMD EPYC, Intel Xeon)."]}